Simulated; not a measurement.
{"formula": "Cu11V6O26", "space_group": "P-1", "property": "Bader charges", "method": {"name": "r²SCAN, with Bader's analysis of the density", "program": "our DFT code", "known_error": "In our tests on over 100 crystals, our DFT code's and VASP's mean charges of an element differed by 0.01 e in the median, and by about 0.3 e at most, in perchlorates, where our DFT code's match a calculation with all the electrons."}, "notes": ["Sites are numbered by element in the order of the structure's list, and are given only where an element's atoms differ by 0.05 e or more.", "A Bader charge is not an oxidation state: in a salt it's usually smaller, and in an alloy it also counts how the atoms share the space.", "Our own script averages the atoms' charges, and gives any maximum of the density on a bond between two like atoms of a non-metal or metalloid to those atoms.", "The remaining notes are on the crystal's structure and ground state.", "r²SCAN can choose the wrong magnetic order, or give one to a crystal that really has none."], "caution": "The crystal's structure or ground state is in some doubt; see the notes after the results.", "values": {"mean_charges_e": {"Cu": 1.26, "V": 2.25, "O": -1.05}, "charges_of_unlike_sites_e": {"Cu1": 1.26, "Cu2": 1.26, "Cu3": 1.22, "Cu4": 1.27, "Cu5": 1.28, "Cu6": 1.26, "O1": -1.11, "O2": -1.01, "O3": -1.06, "O4": -1.1, "O5": -1.1, "O6": -1.13, "O7": -1.04, "O8": -1.07, "O9": -1.0, "O10": -0.97, "O11": -0.97, "O12": -1.03, "O13": -1.1}, "mean_basin_volumes_Å3": {"Cu": 9.5, "V": 7.5, "O": 13.1}}, "structure": {"cell": {"a": 8.044, "b": 8.132, "c": 8.206, "alpha": 106.15, "beta": 107.28, "gamma": 91.01}, "sites": [["Cu", "1a", 0, 0, 0], ["Cu", "2i", 0.1327, 0.7888, 0.2569], ["Cu", "2i", 0.1366, 0.3757, 0.1444], ["Cu", "2i", 0.279, 0.5796, 0.5094], ["Cu", "2i", 0.2796, 0.1625, 0.8571], ["Cu", "2i", 0.4962, 0.2951, 0.6623], ["V", "2i", 0.0775, 0.1908, 0.4385], ["V", "2i", 0.2671, 0.5882, 0.9362], ["V", "2i", 0.4328, 0.0946, 0.2456], ["O", "2i", 0.0249, 1.0039, 0.2494], ["O", "2i", 0.0901, 0.7869, 0.4778], ["O", "2i", 0.1109, 0.3685, 0.3704], ["O", "2i", 0.1142, 0.7271, 0.9933], ["O", "2i", 0.1809, 0.3799, 0.9272], ["O", "2i", 0.2405, 0.1223, 0.0731], ["O", "2i", 0.2603, 0.1851, 0.6112], ["O", "2i", 0.2685, 0.5963, 0.2789], ["O", "2i", 0.284, 0.5727, 0.7359], ["O", "2i", 0.3754, 0.946, 0.3247], ["O", "2i", 0.3924, 0.9595, 0.8196], ["O", "2i", 0.4683, 0.6657, 0.0886], ["O", "2i", 0.4901, 0.2898, 0.4233]], "relaxed_in": "r²SCAN", "starting_structure": "a measured one from the Crystallography Open Database"}, "ground_state": {"method": "r²SCAN", "program": "our DFT code", "energy_above_hull_meV_per_atom": 10, "magnetic_order": "antiferromagnetic"}, "notes_on_the_results": {"notes": ["The remaining notes are on the crystal's structure and ground state.", "In rougher runs, whose k-points may differ, another magnetic order has nearly the lowest one's energy, and a gap in r²SCAN that is about 0.3 eV narrower.", "Without a U, the gap in r²SCAN of a compound with moments on an open d shell can be several times too narrow."]}, "run_times": {"this_property": ["Our DFT code, r²SCAN single point with Bader charges (86 atoms, 64 k-points, spin-polarised): 44 min on 16 vCPUs (AMD EPYC)."]}}